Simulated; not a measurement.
{"formula": "La3P2", "space_group": "R-3m", "property": "magnetic ground state among collinear orders", "method": {"name": "r²SCAN+rVV10", "program": "dft", "known_error": "On metals with no moment on V to Ni or in an f shell in our tests, it told rightly whether a magnet has a net moment or is an antiferromagnet in 4 of 7, gave moments to 7 of 18 that have no magnetic order, and made weak magnets' moments several times too large. Its competing phases and elements may have used any of our builds. Put on one zero, their energies agreed within 0.13 meV per atom in nine of ten, but about one magnetic run in fifty ended in another state."}, "notes": ["The moments are spins alone, and a site's is that within a sphere whose radius is about 0.4 of its atom's shortest bond.", "A label such as La2 counts that element's sites, in the structure's order.", "r²SCAN+rVV10 can give a metal moments that are too large, or that the real one lacks, and can choose the wrong order."], "caution": "Some of these results are doubtful; see the notes after them.", "values": {"magnetic_order": "antiferromagnetic", "kind_of_order_is_decided_in_this_method": true, "net_moment_μB_per_formula_unit": 0.0, "site_moments_μB": {"La2": [0.25, -0.25]}, "list_of_orders": [{"order": "the ground state's order (spins opposed in all of the La2–La2 pairs at 7.18 Å)", "energy_meV_per_magnetic_atom": -10.1}, {"order": "parallel spins", "energy_meV_per_magnetic_atom": 0}, {"order": "no moments", "energy_meV_per_magnetic_atom": 129}]}, "structure": {"cell": {"a": 4.234, "c": 30.381}, "sites": [["La", "3a", 0, 0, 0], ["La", "6c", 0, 0, 0.2222], ["P", "6c", 0, 0, 0.392]], "relaxed_in": "r²SCAN+rVV10", "starting_structure": "a calculated one from the Alexandria database"}, "ground_state": {"method": "r²SCAN+rVV10", "program": "dft", "energy_above_hull_meV_per_atom": 37}, "notes_on_the_results": {"notes": ["By their coarse meshes of k-points, the list's energies can be several meV off.", "Spins are parallel out to 5.94 Å, and opposed in all of the La2–La2 pairs at 7.18 Å and in none at 7.29 Å. The spins form (001) layers 3.4 to 6.8 Å apart, two up and two down.", "This is the lowest state found from nine collinear starts. The list's distances and energies, per magnetic atom, are from rougher runs with fewer k-points, on the structure relaxed from parallel spins. With the full k-points, and relaxed only where that promised a gain, this state lies 9.8 meV per magnetic atom below parallel spins. Relaxing this order promised next to no gain, so its structure is the one to which the parallel start relaxed. The atoms that count as magnetic here are 2/3 of the La."]}}